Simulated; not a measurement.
{"formula": "TiPt2Zn2", "space_group": "C2/m", "property": "optical response and colour of a metal", "method": {"name": "r²SCAN", "program": "dft", "known_error": "In our tests on 21 metals, its reflectance near 633 nm missed the measured one by 4 percentage points in the median, but by 19 to 28 in copper, TiN and AuAl₂, and in an earlier test by 38 in VN."}, "notes": ["The spectrum is that of independent particles, without local fields or spin–orbit coupling. The free electrons' damping isn't calculated, but taken as 0.1 eV. The transitions between bands are smeared by 0.1 eV, and their lifetimes, which would smooth peaks and dips, are left out.", "A reflectance is a flat surface's at normal incidence, and the colour is that of its mirror reflection in daylight. They and ε are means over polarisations. The film is free-standing and has that mean ε, and the sunlight is AM1.5G. The sphere is far smaller than the wavelength, and a value for a range is a mean over photon energy.", "The lowest plasmon is taken as the first energy at which ε₁ rises through zero with an ε₂ under 2, or under 5 if that zero is sharp. The strongest peak of energy loss can lie far higher. Over 8 eV ε₁ often grazes zero, so the plasmon can be many eV wide, and another zero could have counted. Its energy hasn't been tested against measurement."], "values": {"unscreened_plasma_energy_of_free_electrons_eV": 4.0, "least_unscreened_plasma_energy_over_polarisations_eV": 2.92, "polarisation_of_plasmon_and_onset": "in the direction in which the crystal conducts best", "lowest_plasmon_eV": 12.37, "interband_onset_eV": null, "reflectance_percent": {"450 nm": 53, "550 nm": 55, "633 nm": 55, "650 nm": 56}, "permittivity_at_633_nm": {"ε1": 3.3, "ε2": 25}, "interband_ε2": {"0.5 eV": 33, "0.75 eV": 30, "1 eV": 27, "1.25 eV": 32, "1.5 eV": 32, "2 eV": 25, "3 eV": 18, "5 eV": 9.4}, "colour_CIELAB": {"L*": 79, "a*": 0, "b*": 1, "C*": 1}, "sunlight_absorbed_by_an_opaque_piece_percent": 43, "daylight_through_a_10_nm_film_percent": 19, "width_of_hyperbolic_range_eV": 0.0, "absorption_of_a_small_sphere_in_water_um2_per_um3": {"400 to 700 nm": 12, "700 to 1350 nm": 4.0}, "mean_interband_ε2_from_800_to_2500_nm": 31}, "structure": {"cell": {"a": 8.415, "b": 3.885, "c": 6.118, "beta": 132.91}, "sites": [["Ti", "2a", 0, 0, 0], ["Pt", "4i", 0.4102, 0, 0.1961], ["Zn", "4i", 0.1921, 0, 0.5997]], "relaxed_in": "r²SCAN", "starting_structure": "a calculated one from the Alexandria database"}, "ground_state": {"method": "r²SCAN", "program": "dft", "energy_above_hull_meV_per_atom": 79, "magnetic_order": "none"}, "notes_on_the_results": {"notes": ["The free electrons' plasma energy is 4.00 eV (4.5 nearly perpendicular to the ab plane, 4.4 along b and 2.9 at 5° from a). The plasmon is given for light polarised in the direction in which the crystal conducts best. That polarisation's ε₁ first rises through zero at 0.85 eV, but with an ε₂ of 26 that is too damped to count as a plasmon. The lowest zero that is sharp, or has little loss, is the plasmon at 12.37 eV.", "Up to 8 eV, the mean ε₂ of the transitions between bands has local peaks of 36 at 0.6 eV and 33 at 1.4 eV. For light polarised in the direction in which the crystal conducts best, the ε₂ of the transitions between bands is already over 1 at 0.3 eV, the lowest energy that is looked at, so no onset is given. A clear window, in which it stays under 1 just above the plasmon, is looked for only where the plasmon lies under 5 eV.", "At 633 nm, by axis, ε is −4.1 + 28i along c, 6.3 + 25i along b and 7.7 + 22i perpendicular to the bc plane. Depending on the polarisation, the reflectance runs from 51 to 61%, a contrast of 10 points.", "The absorption of a small sphere of it in water has no strong, clear peak between 0.5 and 5 eV, but rises to 57 μm² per μm³ by 5 eV. The sphere's plasmon needs ε₁ near −3.5 and a small ε₂.", "From 1.48 eV to 3.34 eV, ε₁ is negative for one polarisation and positive for another, and that is the widest of several such stretches. But to count as hyperbolic it has to be larger in size than ε₂ in both, and no such range is 0.05 eV wide. Within that stretch it comes nearest at 2.20 eV, where ε is −8.3 + 24i at 19° from c and 7.8 + 18i at 24° from a."]}, "run_times": {"this_property": ["r²SCAN single point with independent-particle optics (5 atoms, 864 k-points, 432-point k-mesh for the optics, 76 bands, k·p interpolation between the k-points): 82 s on 4 vCPUs (AMD EPYC)."]}}